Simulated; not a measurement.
{"formula": "Sr3Al3TaSi2O14", "space_group": "P321", "property": "large polarons", "method": {"name": "r²SCAN, by Fröhlich's model and Feynman's solution of it, from the band masses, the Born charges and the vibrations at Γ", "program": "dft", "known_error": "In our tests on six simple semiconductors and halides, the electrons' coupling lay within 20% of the value that follows from measurements in five (listed by Devreese, arXiv:cond-mat/0004497) and was half of it in CuCl (whose measured phonon we took from memory), and holes, edges of d or f bands and compounds of Pb, Bi or Po weren't tested."}, "notes": ["Spin–orbit coupling is left out. Where an edge is made of the levels of Ta, other than s levels, it can change that carrier's mass severalfold, and the other values change with the mass.", "Masses are in electron masses, at the polar phonons' energy from each band edge, and α is the Fröhlich coupling. The model leaves out short-range forces, which can trap a carrier whatever its α.", "Here k is in the reciprocal vectors of the cell that is given.", "The remaining notes are on the crystal's structure and ground state.", "In a wide-gap oxide of Ti, V, Nb, Ta, Mo or W, the gap in r²SCAN is typically 0 to 15% below the measured edge of absorption, by our tests."], "structure": {"cell": {"a": 8.234, "c": 5.006}, "sites": [["Sr", "3e", 0.4263, 0, 0], ["Al", "3f", 0.742, 0, 0.5], ["Ta", "1a", 0, 0, 0], ["Si", "2d", "1/3", "2/3", 0.4711], ["O", "2d", "1/3", "2/3", 0.79], ["O", "6g", 0.1032, 0.2231, 0.7638], ["O", "6g", 0.1651, 0.694, 0.3415]], "relaxed_in": "r²SCAN", "starting_structure": "a calculated one from the Materials Cloud three-dimensional crystals database, as copied in the data set Massive Atomic Diversity"}, "values": {"electron_frohlich_coupling": 5.91, "electron_polaron_binding_meV": null, "electron_polaron_mass_m_e": null, "hole_frohlich_coupling": null, "hole_polaron_binding_meV": null, "hole_polaron_mass_m_e": null, "mean_longitudinal_polar_phonon_meV": 60}, "ground_state": {"method": "r²SCAN", "program": "dft", "energy_above_hull_meV_per_atom": 0, "magnetic_order": "none"}, "notes_on_the_results": {"notes": ["ε∞ is 3.04 and ε₀ is 10.9, and 1/ε∞ − 1/ε₀, as a mean over directions, is 0.237. The longitudinal polar modes that screen most lie between 24 and 126 meV. One mean stands for them only roughly.", "Electrons, at Γ: the conductivity mass is 2.3, and α uses ⟨√m⟩² = 2.5. Summed over the polar modes, α is 5.91, and with a mean phonon of 61 meV the length √(ħ/2mω) is 5.0 Å. The polaron is bound by 401 meV, and its mass is 29. With the band's anisotropy, the coupling adds to the polaron's mass, to first order, as α = 8.59 would in a round band. By direction and band, the masses run from about 0.77 to 8.3 or more, so one mass stands for them only roughly. The polaron's binding and mass count as no value, since so strongly coupled a carrier may well trap itself and hop, which a large polaron's model doesn't describe. Many carriers would lie further from the edge than the band was followed, so the conductivity mass and the polaron's mass are rough. Another valley at L, 0.09 eV further from the gap, is left out.", "Holes, at K: the conductivity mass is 3.0, and α uses ⟨√m⟩² = 5.6. Summed over the polar modes, α is 8.73, and with a mean phonon of 61 meV the length √(ħ/2mω) is 3.3 Å. The polaron is bound by 671 meV, and its mass is 460. With the band's anisotropy, the coupling adds to the polaron's mass, to first order, as α = 15.03 would in a round band. By direction and band, the masses run from about 1.0 to 35 or more, so one mass stands for them only roughly. The polaron's binding and mass are unsure, since so strongly coupled a carrier may well trap itself and hop, which a large polaron's model doesn't describe. The conductivity mass and the polaron's mass are unsure, since they depend on how the band is interpolated and averaged between the calculated directions. None of these numbers for the holes counts as a value, since in r²SCAN another valley at a point near k = (0, 0, 0.34), or a flat stretch of the band, lies within 0.05 eV of their edge, and the model leaves that out.", "Each band within 0.12 eV of an edge is calculated out to 0.4 Å⁻¹ from it, and interpolated smoothly between the calculated directions. The conductivity mass is from the carriers' mean squared speed in those bands, by Boltzmann's weights. Their kT is set to two fifths of the phonons' energy, so that a parabolic band's current would be carried at that energy.", "For the coupling and the range of masses, a band is taken as a parabola in each direction, which understates α and the polaron's mass where it flattens further out. Where it doesn't reach the phonons' energy, the parabola is fitted where it comes nearest to that, and is rough. In the coupling, a split-off band counts by its Boltzmann factor at 300 K, or is left out if it's over 0.04 eV away and flat in some direction. A polaron's mass is the conductivity mass times the factor that Feynman's whole solution gives for the ellipsoid that best fits its band."]}, "run_times": {"this_property": ["r²SCAN DFPT Γ-point phonons, permittivity and Born charges with their ground state (23 atoms, 36 k-points, 36-point k-mesh for the density and further k-points of its own for the field's response): 54 s on 16 vCPUs (AMD EPYC).", "r²SCAN single point with band energies, 3 runs (23 atoms, 36 k-points): from 9 s (bands at 30 k-points) to 18 s (bands at 71 k-points) on 16 vCPUs (AMD EPYC), summing to 41 s.", "r²SCAN single point with band energies, 6 runs (23 atoms, 36 k-points): from 13 s (bands at 1 k-point) to 24 s (bands at 22 k-points) on 4 vCPUs (AMD EPYC), summing to 1.9 min.", "Together these used 33 vCPU-minutes."]}}